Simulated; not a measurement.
{"formula": "Sc2RhAu6", "space_group": "C2/m", "property": "Mössbauer parameters", "of": {"nucleus": "197Au"}, "method": {"name": "r²SCAN", "program": "dft", "known_error": "Those of linear gold(I) were 11 to 38% too small, and those of square-planar gold(III) up to 1.9 mm/s off, most of all where the measured one is near zero."}, "notes": ["Spin–orbit coupling is left out, which can move the gradients at and beside Au. In our tests it moved some heavy elements' by next to nothing, and Bi's in Bi₂Se₃ by over half.", "Where the asymmetry is near 1, the signs and Vzz's axis say little.", "The line was fitted to shifts from −1.47 to +2.45 mm/s, so one outside that range may be further off."], "values": {"sites": {"Au1": {"isomer_shift_mm_per_s": null, "quadrupole_splitting_mm_per_s": -1.89, "Vzz_1e21_V_per_m2": -15.6, "asymmetry": 0.95, "Vzz_axis": "towards a neighbouring Au"}, "Au2": {"isomer_shift_mm_per_s": null, "quadrupole_splitting_mm_per_s": 1.05, "Vzz_1e21_V_per_m2": 8.61, "asymmetry": 0.99}, "Au3": {"isomer_shift_mm_per_s": null, "quadrupole_splitting_mm_per_s": -0.73, "Vzz_1e21_V_per_m2": -6.16, "asymmetry": 0.89, "Vzz_axis": "along b"}}}, "structure": {"cell": {"a": 12.934, "b": 3.881, "c": 6.68, "beta": 110.86}, "sites": [["Sc", "4i", 0.4439, 0, 0.6958], ["Rh", "2a", 0, 0, 0], ["Au", "4i", 0.1031, 0, 0.664], ["Au", "4i", 0.2235, 0, 0.3365], ["Au", "4i", 0.3349, 0, 0.9961]], "relaxed_in": "r²SCAN", "starting_structure": "a calculated one from the Alexandria database"}, "ground_state": {"method": "r²SCAN", "program": "dft", "energy_above_hull_meV_per_atom": 45, "magnetic_order": "none"}, "notes_on_the_results": {"notes": ["The parameters are for atoms at rest. Velocities are for the γ ray of 77.3 keV. The splitting has the sign of eQVzz, for the ground level's tabulated quadrupole moment Q of +547 mb (Stone, IAEA, INDC(NDS)-0833, 2021). A site's number counts its element's sites in the structure's order.", "At Au1 the isomer shift comes out as +2.60 mm/s.", "At Au2 the isomer shift comes out as +2.05 mm/s.", "At Au2 the asymmetry is so near 1 that the quadrupole splitting and Vzz have no sign.", "At Au3 the isomer shift comes out as +1.70 mm/s.", "By Löwdin's projections in the DFT code, Au1's d orbitals hold 9.68 electrons, and dxy + dx²−y² − (dxz + dyz)/2 − dz² is −0.01, with z along the axis of Vzz; Au2's d orbitals hold 9.69 electrons, and dxy + dx²−y² − (dxz + dyz)/2 − dz² is 0.00, with z along the axis of Vzz; Au3's d orbitals hold 9.68 electrons, and dxy + dx²−y² − (dxz + dyz)/2 − dz² is −0.02, with z along the axis of Vzz. These counts move charge from anions to cations, so they compare only between sites with like neighbours, and to about 0.03 electron. A positive imbalance makes Vzz more positive, but uneven p orbitals, which aren't counted, often outweigh it.", "The isomer shift is against a source in Pt, from the density at the nucleus by a straight line that is fitted to the measured shifts of 12 sites. It misses those by nearly a fifth of their range, so the shift isn't given as a value."]}, "run_times": {"this_property": ["r²SCAN single point with electric field gradients (9 atoms, 2,916 k-points): 49 s on 16 vCPUs (Intel Xeon).", "r²SCAN single point with electric field gradients on a coarser k-mesh as a check (9 atoms, 1,280 k-points): 4.0 min on 4 vCPUs (Intel Xeon).", "r²SCAN single point (9 atoms, 648 k-points): 16 s on 16 vCPUs (AMD EPYC).", "Together these used 33 vCPU-minutes."]}}